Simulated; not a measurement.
{"formula": "GaPO4", "space_group": "P3_121", "property": "point defect", "of": {"defect": "Mn on Ga's site"}, "method": {"name": "r²SCAN supercell at one k-point, searched from several starting structures in PBEsol, corrected for its size, and set against HSE06's band edges", "program": "VASP 6.6.1, with our DFT code for the band edges and the permittivity, and pydefect 0.10.1 for the correction", "known_error": "Twenty-nine levels of Ti to Cu, nearly all in tetrahedral semiconductors, were 0.2 eV from measured ones on average, but both in gaps of over 3.5 eV were 0.8 too high; formation energies were 0.5 eV off for Schottky and Frenkel pairs, nearly all in halides, and a like calculation of neutral oxygen vacancies was 0.8 eV off."}, "notes": ["Charges from +4 to −2 were calculated, in a supercell of 72 atoms whose images lie 9.8 Å apart. There, at one mean-value k-point, away from Γ, VASP relaxed 40 defect structures with PBEsol, and then, with r²SCAN, the best at each charge that the defect held. A relaxation stops, often at its first step in the second functional, once it is predicted to gain under 4 meV more in the first or 8 meV in the second, and that gain is counted. One that runs out of steps may have up to 50 meV left. The size correction (after Kumagai and Oba) uses a static permittivity of 5.5 to 5.6 by axis.", "Where Mn has a partly filled d or f shell, its levels are less sure, since r²SCAN misplaces such a shell.", "Only the nearest neighbours are listed, so longer bonds may be left out.", "The remaining notes are on the crystal's structure and ground state.", "The gap in r²SCAN is typically 20 to 30% too narrow, by our tests."], "caution": "Some of these results are doubtful; see the notes after them.", "structure": {"cell": {"a": 4.904, "c": 11.082}, "sites": [["Ga", "3a", 0.4561, 0, "1/3"], ["P", "3b", 0.4559, 0, "5/6"], ["O", "6c", 0.0886, 0.6808, 0.2746], ["O", "6c", 0.1343, 0.7259, 0.7951]], "relaxed_in": "r²SCAN", "starting_structure": "a measured one from the Crystallography Open Database"}, "values": {"stable_charges": null, "transition_levels": null, "formation_energy_with_fermi_level_at_valence_band_top_eV": null, "formation_energy_with_fermi_level_in_mid_gap_eV": null}, "ground_state": {"method": "r²SCAN", "program": "our DFT code", "energy_above_hull_meV_per_atom": 0, "magnetic_order": "none"}, "notes_on_the_results": {"notes": ["The band edges are HSE06's, by our DFT code, 6.7 eV apart. Aligned by the mean electrostatic potential, HSE06's valence-band top lies 0.86 eV below r²SCAN's, and its conduction-band bottom 0.43 eV above r²SCAN's, whose gap is 5.39 eV with the supercell's settings. Unless it is said below, a deep level stays put while those edges move, so its depth changes by that edge's shift.", "The defect's levels aren't settled, since at a charge of +4 a run didn't finish or didn't settle.", "The study goes on without counting those runs of the defect, so none of the numbers below is settled. That leaves no calculated state at a charge of +4, though one there may be stable. It may lie far lower, so any formation energy below may be far too high, and any charge beyond those that were calculated is a guess. As the Fermi level rises through the gap, the defect's charge goes from +2 to +1, then 0, then −1. (+2/+1) lies 0.37 eV above the valence-band top and 6.32 eV below the conduction-band bottom. (+1/0) lies 1.76 eV above the valence-band top and 4.93 eV below the conduction-band bottom. (0/−1) lies 3.73 eV above the valence-band top and 2.96 eV below the conduction-band bottom.", "At a charge of +2, with two unpaired electrons and 89% of the atoms' spin on one Mn, it has 4 O at 1.71 Å, where Ga had 4 O at 1.82 Å. At a charge of +1, with three unpaired electrons and 95% of the atoms' spin on one Mn, it has 4 O at 1.78 Å, where Ga had 4 O at 1.82 Å. At a charge of 0, with four unpaired electrons and 96% of the atoms' spin on one Mn, it has 4 O at 1.84 to 1.88 Å, where Ga had 4 O at 1.82 Å. At a charge of −1, with five unpaired electrons and 96% of the atoms' spin on one Mn, it has 4 O at 1.99 to 2.02 Å, where Ga had 4 O at 1.82 Å.", "Formation energy, not settled: 0.62 eV with the Fermi level in mid-gap (−1.50 eV at the valence-band top and −2.33 eV at the conduction-band bottom), under the conditions of growth that favour the defect most, with chemical potentials, counted from the elements at 0 K, of −4.19 eV for Mn and −4.30 eV for Ga, in equilibrium with solid MnPO₄ (structure by analogy). Where the energy is below zero, the defect would form until it had moved the Fermi level.", "At a charge of −1 the defect can capture a hole from the valence-band top, which frees 3.73 eV. Its luminescence isn't settled, since its levels aren't, so these numbers are only for information. The atoms then move, by 4.6 amu^½ Å in mass-weighted distance, and give 1.37 eV to phonons, so the emission peaks at 2.36 eV. Of that relaxation, 0.39 eV is the correction for the cell's size, mostly for the ions' polarisation beyond it. The motion and its forces are only those within the cell. By the forces that set off that motion, the phonons' mean energy is 79 meV, and so the Huang–Rhys factor is 17. That makes the band 0.77 eV wide at half its height in the cold, and 0.81 eV at 300 K. The two states' parabolas cross 1.0 eV up, which is the classical barrier to capture without light. Any error in HSE06's gap passes into these energies."]}, "run_times": {"this_property": ["Our DFT code, r²SCAN single point (18 atoms, 50 k-points): 16 s on 4 vCPUs (Intel Xeon).", "Our DFT code, HSE06 single point with band energies (18 atoms, 36 k-points, bands at 1 k-point): 44 s on 16 vCPUs (AMD EPYC).", "Our DFT code, r²SCAN single point with band energies (18 atoms, 108 k-points, bands at 4 k-points): 16 s on 4 vCPUs (AMD EPYC).", "Our DFT code, r²SCAN DFPT Γ-point phonons, permittivity and Born charges with their ground state (18 atoms, 50 k-points, further k-points of its own for the field's response): 2.3 min on 4 vCPUs (Intel Xeon Platinum 8259CL).", "pydefect, finite-size charge corrections, 40 runs: 2 to 3 s each on 4 vCPUs (AMD EPYC), summing to 91 s.", "Its runs, timed or not, include those on the perfect crystal, and any on an element, but not those behind its hull of competing phases."]}}